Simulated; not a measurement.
{"formula": "Cr5Se6S2", "space_group": "P-3m1", "property": "magnetic moments under pressure", "method": {"name": "r²SCAN, from cells of slightly less and more volume with the shape and atoms relaxed, at 0 K", "program": "dft", "known_error": "In our tests of r²SCAN on three strongly magnetic metals, the net moment's fall with pressure was within 12% of the measured one in two of them, but three times too small in YFe₂, and in 29 crystals whose d ln m/d ln V was 1 or more, another meta-GGA found no magnetic order in half, and typically differed by a factor of two in the rest."}, "notes": ["r²SCAN can give V, Cr or Mn moments that are too large, or that the real metal lacks, and may then make it far too soft. In one test, on ten metals in which a third or more of the atoms were of those elements and had at least 1 μB, three bulk moduli were 24 to 43% below the measured ones, and the rest within 18%.", "The remaining notes are on the crystal's structure and ground state.", "A non-collinear magnetic order, of which none was calculated, may be lower.", "Without a U, r²SCAN can turn an insulating sulfide or selenide with moments into a metal, as r²SCAN did GaV₄S₈ in our tests, though most such metals had no gap in HSE06 either.", "r²SCAN can give a metal moments that are too large, or that the real one lacks, and can choose the wrong order.", "r²SCAN's large moments on Cr made several metals' volumes over 5% too large in our tests."], "caution": "The crystal's structure or ground state is in some doubt; see the notes after the results.", "values": {"log_moment_slope_with_log_volume": 0.43, "hydrostatic_bulk_modulus_GPa": 54.4}, "structure": {"cell": {"a": 7.212, "c": 5.735}, "sites": [["Cr", "1a", 0, 0, 0], ["Cr", "1b", 0, 0, 0.5], ["Cr", "3e", 0.5, 0, 0], ["Se", "6i", 0.1667, 0.8333, 0.2515], ["S", "2d", "1/3", "2/3", 0.7999]], "relaxed_in": "r²SCAN", "starting_structure": "a calculated one, made by putting other elements into a structure from the Materials Project or the Crystallography Open Database and relaxing it with the learned potential PET-OMat"}, "ground_state": {"method": "r²SCAN", "program": "dft", "energy_above_hull_meV_per_atom": 41, "magnetic_order": "ferrimagnetic"}, "notes_on_the_results": {"notes": ["With 2% less and more volume (steps of 0.02 in ln V), and the shape and atoms relaxed, in the same magnetic order, the pressure changes by +1.14 and −1.03 GPa, which is a bulk modulus of 54.4 GPa. Each 1% of volume changes a by 0.23% and c by 0.55%.", "The integral of the spin density's size, which is 1.29 μB per atom, changes by −0.87% when squeezed and by +0.86% when stretched, so d ln m/d ln V is 0.43. The net moment changes by +0.004 and −0.005 μB per formula unit.", "The remaining notes are on the crystal's structure and ground state.", "Against the structure on which the magnetic orders were first compared, the lowest one's relaxation strains the crystal by up to 3.7%."]}, "run_times": {"this_property": ["r²SCAN relaxation in a fixed cell, 5 runs (13 atoms, 432 k-points, spin-polarised): from 21 s (1 step) to 30 s (4 steps) on 16 vCPUs, summing to 2.1 min."]}}